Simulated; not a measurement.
{"formula": "Ce3Pd3Bi4", "space_group": "I-43d", "property": "sound speeds, the Debye temperature, and rough estimates of the thermal conductivity", "method": {"name": "Christoffel's equation for sound, starting from the crystal as relaxed in RPBE", "program": "dft", "run_in": "RPBE", "by_quantity": ["Debye temperature, longitudinal speed of sound, transverse speed of sound: RPBE, from the elastic constants"], "in_general": "The elastic constants, from strained cells in the ground state's own method, give the speeds and the Debye temperature. Cahill's model gives the conductivity of a glass, and Slack's formula a rough one for the crystal, with no scattering calculated and the anharmonicity guessed from Poisson's ratio. In our test on 51 measured crystals, with r²SCAN's elastic constants, Slack's was typically off by a factor of 2.6, either way. The ground state's own program gives the stresses. Our own scripts fit the elastic constants to them, and apply the published formulas."}, "structure": {"cell": {"a": 10.165}, "sites": [["Ce", "12a", 0.375, 0, 0.25], ["Pd", "12b", 0.875, 0, 0.25], ["Bi", "16c", 0.0855, 0.0855, 0.0855]], "relaxed_in": "RPBE", "starting_structure": "a calculated one from the Materials Project"}, "values": {"longitudinal_sound_speed_of_a_polycrystal_in_km/s": 3.2, "shear_sound_speed_of_a_polycrystal_in_km/s": 1.68, "Debye_mean_of_the_sound_speeds_in_km/s": 1.88, "highest_sound_speed_in_any_direction_in_km/s": 3.21, "lowest_sound_speed_in_any_direction_in_km/s": 1.65, "acoustic_impedance_of_a_polycrystal_in_MRayl": 31.9, "Debye_temperature_from_the_elastic_constants_in_K": 188, "least_lattice_thermal_conductivity_at_300_K_by_Cahill's_model_in_W/(m_K)": 0.4, "lattice_thermal_conductivity_at_300_K_by_Slack's_formula_in_W/(m_K)": 1.3}, "notes_on_the_results": {"notes": ["Sound, from the elastic constants by the DFT code's RPBE: in a polycrystal 3.20 km/s lengthwise and 1.68 in shear, from a bulk modulus of 64.3 GPa, a shear modulus of 28.2 GPa and a density of 9.96 g/cm³. Its acoustic impedance is 31.9 MRayl.", "The three waves' speeds in km/s are 3.17, 1.70 and 1.70 along a. Over all directions they range from 1.65 to 3.21.", "Debye temperature: 188 K, from a mean speed of 1.88 km/s, which is over the single crystal's directions and weights the slowest waves most.", "Cahill's model gives 0.40 W/(m K) at 300 K for the conductivity that its lattice would have as a glass, which is roughly the least that it could have.", "Slack's formula gives 1.3 W/(m K) at 300 K, for 20 atoms in the primitive cell and a Grüneisen parameter of 1.83, which is only guessed from Poisson's ratio, 0.31. No scattering of phonons was calculated."]}, "run_times": {"this_calculation": ["RPBE relaxation in a fixed cell for the elastic constants, 4 runs (20 atoms, 8×8×8 k-mesh, spin-polarised): from 53 min to 86 min (both of those: 4 steps) on 32 vCPUs, summing to 4.6 h.", "RPBE relaxation in a fixed cell for the elastic constants (20 atoms, 8×8×8 k-mesh, spin-polarised, 3 steps): 17 min on 16 vCPUs (AMD EPYC).", "RPBE relaxation in a fixed cell for the elastic constants, with its SCF unconverged (20 atoms, 8×8×8 k-mesh, spin-polarised): 56 min on 32 vCPUs (Intel Xeon).", "Together these used 183 vCPU-hours."]}}